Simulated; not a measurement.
{"material": "amorphous Al₆₇Ge₁₅Ca₁₃B₅ oxide", "family": "silicate glasses and oxynitrides", "design": {"base": "Al", "second": "Ge", "second_percent": 15, "third": "B", "third_percent": 5, "fourth": "Ca", "fourth_percent": 13, "nitrogen": 0}, "nominal_atomic_percent": {"Al": 26.69, "B": 1.99, "Ca": 5.18, "Ge": 5.98, "O": 60.16}, "method": "One cell of this glass, which learned potentials quenched from the melt and DFT then relaxed. One cell's values scatter about the glass's. Springs kept the hot anions from pairing. So fast a quench leaves more disorder than a real glass has, and the composition may really crystallise or unmix. VASP then calculated the cells in r²SCAN+rVV10 at one k-point, without spin. A cell counts as relaxed if no force is over 0.15 eV/Å. A learned potential proposes how the ions follow a strain or a field, and directions in which it slides are pinned. That can leave one cell's modulus a fifth too high. The moduli are Voigt's averages, an upper bound. Neighbours are counted within 1.32 times the cation's usual distance to its three nearest anions, and their means are over the cations. The mean bond length averages each kind of bond's median. The formation energy is from the elements' crystals and molecules, whose runs had their own cutoff and k-meshes, with no correction. The electrons' responses are plain r²SCAN's. The spectrum is of independent electrons on a finer mesh, with the empty bands raised by HSE06's shift. Tauc's line is fitted where α is 30,000 to 200,000 per cm, and no gap is given where it ends well below the cells' lowest transitions. The index is at 633 nm, from ε∞ in a finite field, with that spectrum's dispersion.", "check_against_measurements": {"summary": "Against measurements on dense films and bulk glasses of oxides and oxynitrides, this method's mean error, and its root-mean-square error in a change, were: density 1% low and 5% (45 cases); Young's modulus 18% low and 21% (29 cases); index 1% high and 3% (34 cases); dielectric constant κ 3% low and 37% (76 cases); Tauc gap 13% low and 23% (31 cases, and 1 with no value). Over amorphous materials of all sorts, they were 1% high and 2% for 50 bond lengths, and 1% high and 13% for 53 coordination numbers. No formation energy or thermal conductivity was compared.", "properties": {"density": {"bar": "met", "least_change_taken_as_resolved": "12%"}, "Young's modulus": {"bar": "missed, with an error in a change of 21% (23% among films), against a bar of 11% and 64% for predicting no change", "least_change_taken_as_resolved": "26%"}, "refractive index": {"bar": "missed, with an error in a change of 4.1% among films, against a bar of 3.5% and 19% for predicting no change", "least_change_taken_as_resolved": "7%"}, "dielectric constant κ": {"bar": "missed, with an error in a change of 37% (45% among films), against a bar of 15% and 90% for predicting no change", "least_change_taken_as_resolved": "45%"}, "Tauc gap": {"bar": "missed, with an error in a change of 23%, against a bar of 9% and 39% for predicting no change", "least_change_taken_as_resolved": "26%"}, "mean bond length": {"bar": "missed, with an error in a change of 2.7% among films, against a bar of 2% and 22% for predicting no change", "least_change_taken_as_resolved": "4%"}, "mean coordination number": {"bar": "missed, with an error in a change of 13% (15% among films), against a bar of 10% and 69% for predicting no change", "least_change_taken_as_resolved": "17%"}}}, "atoms_in_the_cell": {"Al": 26, "B": 2, "Ca": 5, "Ge": 6, "O": 59}, "density_g_per_cm3": 3.325, "youngs_modulus_gpa": 118.774, "mean_coordination": 4.615, "mean_bond_length_angstrom": 1.888, "formation_energy_ev_per_atom": -2.945, "bulk_modulus_gpa": 88.9, "shear_modulus_gpa": 46.493, "failures": [], "structure_from_the_learned_potential": {"cubic_cell_side_angstrom": 10.488, "positions_angstrom": {"Al": [[8.621, 0.672, 0.611], [1.872, 4.652, 2.34], [8.055, 5.935, 0.929], [0.349, 6.767, 0.271], [2.461, 8.036, 8.951], [4.399, 3.725, 1.524], [10.47, 8.863, 4.68], [5.842, 9.056, 5.9], [0.806, 3.77, 9.806], [1.633, 2.265, 7.084], [7.11, 3.684, 5.817], [5.15, 7.156, 2.672], [4.169, 6.079, 0.14], [7.871, 0.537, 6.031], [2.766, 8.175, 6.12], [1.228, 9.884, 0.59], [10.046, 0.126, 8.483], [2.964, 0.187, 8.077], [9.641, 4.577, 7.516], [5.73, 8.979, 0.94], [2.985, 0.135, 5.086], [6.563, 4.922, 3.316], [2.632, 1.595, 2.834], [5.152, 6.142, 5.796], [8.188, 2.562, 8.597], [7.806, 9.2, 3.242]], "B": [[1.178, 4.389, 5.318], [6.421, 4.397, 9.831]], "Ca": [[2.443, 5.297, 7.691], [7.437, 7.352, 8.547], [6.18, 1.181, 3.138], [4.166, 3.073, 4.974], [9.614, 6.094, 4.153]], "Ge": [[10.414, 1.562, 4.672], [9.647, 3.291, 1.911], [3.749, 0.815, 0.246], [6.24, 0.022, 8.895], [1.834, 7.698, 2.82], [10.173, 7.619, 7.413]], "O": [[4.833, 7.485, 0.88], [3.104, 1.246, 6.554], [3.015, 3.292, 2.822], [3.475, 6.643, 9.188], [4.179, 9.279, 5.409], [4.013, 2.478, 0.415], [1.079, 7.387, 4.351], [1.114, 9.157, 2.209], [10.174, 0.152, 10.355], [9.773, 3.426, 8.951], [6.71, 6.098, 2.036], [5.702, 3.476, 2.749], [7.766, 4.676, 4.533], [6.567, 10.155, 7.191], [6.684, 3.236, 9.256], [6.169, 7.43, 6.48], [5.325, 6.018, 4.036], [3.371, 5.221, 1.462], [1.637, 9.469, 5.448], [8.971, 4.871, 2.037], [4.62, 0.719, 8.935], [9.237, 8.316, 3.448], [3.975, 1.016, 3.846], [1.527, 1.155, 4.112], [1.922, 3.2, 8.57], [1.422, 7.451, 7.515], [9.149, 7.133, 0.396], [7.9, 0.006, 2.029], [9.557, 7.881, 5.849], [1.241, 8.21, 10.221], [1.163, 0.655, 7.97], [1.108, 6.315, 1.882], [9.562, 2.383, 3.393], [9.506, 0.105, 5.055], [6.378, 8.996, 9.78], [2.22, 0.826, 1.349], [5.012, 0.049, 1.178], [6.978, 1.966, 5.377], [3.27, 9.002, 7.709], [5.528, 4.432, 6.162], [7.326, 5.447, 9.875], [3.521, 7.754, 3.072], [2.263, 3.745, 5.894], [8.741, 2.397, 0.787], [0.798, 3.58, 1.189], [3.5, 6.573, 6.126], [9.287, 6.229, 7.987], [0.296, 5.021, 6.209], [9.485, 8.955, 8.302], [5.226, 4.66, 0.016], [8.788, 1.098, 7.58], [6.269, 8.58, 2.596], [1.003, 4.577, 3.964], [8.168, 3.739, 7.161], [2.663, 10.141, 9.858], [7.04, 9.836, 4.786], [7.538, 0.906, 9.672], [0.922, 5.492, 9.695], [0.136, 2.444, 6.122]]}}, "structure_relaxed_by_dft": {"cubic_cell_side_angstrom": 10.478, "positions_angstrom": {"Al": [[8.612, 0.676, 0.61], [1.869, 4.656, 2.352], [8.033, 5.917, 0.928], [0.324, 6.753, 0.268], [2.473, 8.083, 8.966], [4.392, 3.725, 1.528], [10.462, 8.86, 4.686], [5.826, 9.053, 5.883], [0.81, 3.746, 9.812], [1.658, 2.273, 7.081], [7.115, 3.688, 5.81], [5.142, 7.146, 2.657], [4.166, 6.079, 0.14], [7.861, 0.542, 6.011], [2.749, 8.162, 6.109], [1.212, 9.86, 0.587], [10.039, 0.15, 8.467], [2.973, 0.183, 8.049], [9.64, 4.589, 7.547], [5.762, 8.964, 0.939], [2.979, 0.128, 5.05], [6.54, 4.919, 3.322], [2.636, 1.596, 2.797], [5.131, 6.137, 5.791], [8.179, 2.556, 8.567], [7.808, 9.179, 3.239]], "B": [[1.197, 4.389, 5.337], [6.391, 4.356, 9.799]], "Ca": [[2.443, 5.307, 7.713], [7.398, 7.32, 8.545], [6.171, 1.173, 3.114], [4.176, 3.045, 4.992], [9.611, 6.094, 4.181]], "Ge": [[10.42, 1.557, 4.67], [9.63, 3.297, 1.923], [3.751, 0.787, 0.235], [6.237, 0.036, 8.877], [1.826, 7.696, 2.818], [10.16, 7.633, 7.43]], "O": [[4.857, 7.479, 0.862], [3.111, 1.237, 6.528], [3.009, 3.295, 2.824], [3.463, 6.665, 9.189], [4.167, 9.26, 5.371], [4.016, 2.452, 0.449], [1.101, 7.386, 4.37], [1.105, 9.163, 2.218], [10.17, 0.181, 10.339], [9.761, 3.405, 8.963], [6.676, 6.062, 2.018], [5.689, 3.47, 2.758], [7.755, 4.688, 4.526], [6.539, 10.171, 7.164], [6.647, 3.203, 9.191], [6.151, 7.429, 6.469], [5.308, 6.025, 4.034], [3.374, 5.228, 1.473], [1.622, 9.477, 5.453], [8.988, 4.893, 2.041], [4.603, 0.729, 8.923], [9.239, 8.293, 3.451], [3.975, 1.008, 3.811], [1.535, 1.148, 4.079], [1.933, 3.189, 8.581], [1.424, 7.479, 7.528], [9.111, 7.125, 0.376], [7.894, 10.458, 2.012], [9.548, 7.884, 5.858], [1.21, 8.196, 10.216], [1.183, 0.664, 7.977], [1.094, 6.307, 1.879], [9.55, 2.404, 3.417], [9.497, 0.1, 5.038], [6.377, 8.994, 9.754], [2.207, 0.815, 1.315], [5.028, 0.036, 1.168], [6.969, 1.973, 5.363], [3.292, 8.993, 7.679], [5.532, 4.436, 6.155], [7.316, 5.395, 9.866], [3.517, 7.757, 3.03], [2.287, 3.743, 5.915], [8.685, 2.4, 0.826], [0.801, 3.564, 1.199], [3.478, 6.557, 6.119], [9.264, 6.239, 7.993], [0.314, 5.012, 6.241], [9.464, 8.975, 8.31], [5.19, 4.636, 10.462], [8.777, 1.099, 7.548], [6.277, 8.553, 2.599], [1.018, 4.584, 3.982], [8.179, 3.746, 7.149], [2.675, 10.057, 9.842], [7.037, 9.825, 4.776], [7.545, 0.912, 9.654], [0.899, 5.471, 9.687], [0.165, 2.435, 6.12]]}}, "run_times": ["melt and quench on the learned potential PET-MAD-S 1.6 (with VASP's single points, to correct its pressure), 6 runs (98 to 103 atoms): 6,110 to 7,718 s each on 4 vCPUs (AMD EPYC).", "r²SCAN+rVV10 relaxation in VASP, 6 runs (98 to 103 atoms): 410 to 1,129 s each on 16 vCPUs (AMD EPYC, Intel Xeon).", "r²SCAN response to a field in VASP, 4 runs (98 to 103 atoms): 592 to 1,519 s each on 16 vCPUs (AMD EPYC, Intel Xeon).", "r²SCAN+rVV10 force constants in VASP, 4 runs (98 to 103 atoms): 772 to 1,295 s each on 16 vCPUs (AMD EPYC).", "r²SCAN+rVV10 elastic constants in VASP, 6 runs (98 to 103 atoms): 1,143 to 1,688 s each on 16 vCPUs (AMD EPYC, Intel Xeon).", "HSE06 levels in VASP, 4 runs (98 to 103 atoms): 134 to 196 s each on 16 vCPUs (AMD EPYC, Intel Xeon).", "r²SCAN optical spectrum in VASP, 4 runs (98 to 103 atoms): 510 to 779 s each on 16 vCPUs (AMD EPYC, Intel Xeon)."]}